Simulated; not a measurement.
{"series": "Permittivity and gap: anatase TiO₂ with 2 Sc for Ti in 16 formula units, made neutral, in the lowest arrangement found, stress-free", "what_changes": "what makes it neutral", "about": "These values are gathered from the members' own records, and the series may have further members that aren't given here. A pair of members is compared in the methods that have both. The methods disagree on it if two put it in opposite orders, each by more than any stated margin, and it's otherwise too close to tell if one is within that margin. Signs are counted likewise. A percentage is null where the mean size is within the margin. Agreement between methods doesn't show that they're right.", "quantities": [{"quantity": "1000 over the mean static permittivity", "methods_and_checks": ["DFT in VASP at 0 K, in small ordered cells, from structures that the learned potential PET-MAD proposed. Each functional has its own relaxations. A ferroelectric cell's permittivity is that of one frozen domain. So a dopant or strain that makes it more polar can lower it here, and yet raise it at room temperature, by bringing the Curie point nearer. No such permittivity has a check against measurements. Of the checks against measurements that bear on such cells, r²SCAN+rVV10 passed 1 and missed 3, as the members' records say. It missed the check of changes with doping and alloying. A doped cell is one arrangement in one shape of cell, either of which can decide the sign of a change."], "agreement": {"margin": 0.4, "all methods": {"on_each_pair's_order": {"agree": 2, "disagree": 1}}}}, {"quantity": "the permittivity between fields of ±1 MV/cm along the most polarisable axis", "methods_and_checks": ["DFT in VASP at 0 K, in small ordered cells, from structures that the learned potential PET-MAD proposed. Each functional has its own relaxations. Of the checks against measurements that bear on such cells, r²SCAN+rVV10 passed none and missed 1, as the members' records say. A doped cell is one arrangement in one shape of cell, either of which can decide the sign of a change."], "agreement": {"margin": 1.7, "all methods": {"on_each_pair's_order": {"agree": 2, "disagree": 0, "too_close_to_tell": 1}}}}, {"quantity": "the gap, in eV", "methods_and_checks": ["DFT in VASP at 0 K, in small ordered cells, from structures that the learned potential PET-MAD proposed. Each functional has its own relaxations, but for the hybrids and any G₀W₀, which are on the r²SCAN+rVV10 structures. Of the checks against measurements that bear on such cells, HSE06 passed 1 and missed none, as the members' records say. A doped cell is one arrangement in one shape of cell, either of which can decide the sign of a change."], "agreement": {"margin": 0.02, "all methods": {"on_each_pair's_order": {"agree": 2, "disagree": 0, "too_close_to_tell": 1}}}}]}